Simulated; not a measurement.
{"formula": "CoAu2Zn8", "space_group": "Immm", "property": "orbital make-up of the electronic states", "method": {"name": "r²SCAN, with Löwdin's projections of the states", "program": "our DFT code", "known_error": "In our tests on 61 crystals, our DFT code and VASP agreed within 0.05 eV on a centre and 1 point on a share nine times in ten, but another choice of orbitals often changes a share by 10 to 60% of itself, and typically moves a centre by 0.1 eV, or by 0.3 for an early metal's d and 0.7 for a metal's p."}, "notes": ["Our DFT code projects the states on free atoms' orbitals, made orthogonal by Löwdin's method, and our own script averages over energy, so counts and shares are approximate.", "A shell's centre is the mean energy of the middle 80% of its filled states, over all its element's atoms, and its marks are the means around their 10% and 90% points. Its count includes its share of the bonds, so a formally empty shell has one too.", "In our tests against measurement (in arXiv:1505.05245 and arXiv:2007.11150), r²SCAN put the d states of Zn and Cd 1.6 to 3.2 eV too high.", "Energies are from the Fermi level, and states are counted down to −12 eV, or −17 for Zn 3d. A shell may have gaps between its marks, so its centre is a mean and needn't be a level. Weight in a distant band can pull a mark far out, and the centre too.", "Densities of states are of both spins, and are converged to about 5%, except beside narrow peaks and in dips. Those at the Fermi level are averaged over about 0.1 eV, so beside a steep edge they take in its tail.", "These states are calculated without spin–orbit coupling, which would split Au 5d.", "The remaining notes are on the crystal's structure and ground state.", "r²SCAN puts the magnetic metals Cr, Fe and Co too low in energy beside many of their compounds, so one that has been made can seem unstable, most of all where that element is among its competing phases.", "r²SCAN can give a metal moments that are too large, or that the real one lacks, and can choose the wrong order."], "caution": "Some of these results are doubtful; see the notes after them.", "structure": {"cell": {"a": 4.223, "b": 7.022, "c": 10.84}, "sites": [["Co", "2a", 0, 0, 0], ["Au", "4i", 0, 0, 0.2893], ["Zn", "4h", 0, 0.1983, 0.5], ["Zn", "4j", 0.5, 0, 0.1376], ["Zn", "8l", 0, 0.2932, 0.1363]], "relaxed_in": "r²SCAN", "starting_structure": "a calculated one from the Alexandria database"}, "values": {"filled_shells": {"Co 3d": {"electrons_per_atom": 8.1, "centre_eV": -2.16, "lower_mark_eV": -3.7, "upper_mark_eV": -0.7}, "Au 5d": {"electrons_per_atom": 9.8, "centre_eV": -5.57, "lower_mark_eV": -7.7, "upper_mark_eV": -4.2}, "Zn 3d": {"electrons_per_atom": 10.0, "centre_eV": -7.83, "lower_mark_eV": -8.4, "upper_mark_eV": -7.0}}, "states_at_the_fermi_level_per_eV_per_atom": 0.25, "mean_states_per_eV_per_atom_in_ranges_from_the_fermi_level": {"−1.5 to 0 eV": 0.37, "−0.3 to 0 eV": 0.27, "0 to 0.3 eV": 0.26, "0 to 1.5 eV": 0.26}, "shares_at_the_fermi_level_percent": {"Co 3d": 29, "Au 5d": 3, "Zn 3d": 2, "the rest": 67}, "states_at_the_fermi_level_per_eV_per_atom_of_its_element": {"Co 3d": 0.8, "Au 5d": 0.037, "Zn 3d": 0.005}}, "ground_state": {"method": "r²SCAN", "program": "our DFT code", "energy_above_hull_meV_per_atom": 33, "magnetic_order": "antiferromagnetic"}, "notes_on_the_results": {"notes": ["Within 1.5 eV of the Fermi level the density of states, per eV and atom and averaged over about 0.1 eV, is highest (0.53) at −1.30 eV. Within 1.5 eV of the Fermi level it is lowest (0.22) at +0.80 eV.", "The rest of the states lies in shells that aren't named, such as most elements' outer s, or in no orbital, as between the atoms. At the Fermi level it is so large that the named shells are a poor description. Most metals' empty p shells aren't projected on, so their neighbours' counts and shares take in part of that weight.", "The remaining notes are on the crystal's structure and ground state.", "In its magnetic order, a distortion strains the crystal by up to 2.3% and shifts atoms by up to 0.10 Å, which is averaged out in the structure that is given."]}, "run_times": {"this_property": ["Our DFT code, r²SCAN single point with density of states (22 atoms, 180 k-points, 1,089-point k-mesh for the density of states, spin-polarised): 3.2 min on 16 vCPUs (AMD EPYC)."]}}